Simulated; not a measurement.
{"formula": "TiO2", "space_group": "P4_2/mnm", "property": "a dopant's or impurity's charge states, levels and formation energy", "of": {"defect": "Ta on Ti's site"}, "series": ["Guests on Ti's site in TiO2 (P4_2/mnm)", "Ta on Ti's site in different crystals"], "results": {"r²SCAN": {"method": {"name": "r²SCAN supercell at one k-point, searched from several starting structures in PBEsol, corrected for its size, and set against HSE06's band edges, with the energies of the states that are stable or nearly so from a larger supercell of 192 atoms", "program": "VASP 6.6.1 for the supercells and the alignment of the band edges, and our DFT code for the host's permittivities, gap in HSE06 and competing phases, with our own scripts for the search, the relaxations and the size correction", "known_error": "As it's run here, against 33 measured levels of 4d and 5d metals on a site (21 in Si or Ge), this method was 0.18 eV off on average, or 14% of the gap (35% at worst), and mostly too high, where guessing mid-gap is 26% off. Any that it didn't find in the gap (5) count as at its edge. That passed our mark. As it's run here, 16 levels of single donors were 0.12 eV from measured ones on average, or 39% of their mean depth. It gave no value for 4 more, which may be the harder ones. The tests of the method as it's run here weren't blind: the calculation, and our rules for which values count, were refined after results on those cases had been seen, though nothing was fitted to them. With earlier builds and no larger supercell, a blind test missed our pass mark on 20 donors, whose depths were 0.15 eV from measured ones on average (75% of the mean depth). Formation energies were checked only for 8 interstitial 3d metals in Si, and were 0.43 eV (16%) from measured ones on average, and mostly too low.", "formation_energies": "They are VASP's, all lowered by 0.04 eV, which is our DFT code's difference from it on single points at a charge of +1, each with its own elements. That is because VASP's PAW files here are lighter."}, "values": {"host_band_gap_in_HSE06_eV": 3.38, "stable_charges": [1, 0], "further_charges_may_be_stable": true, "transition_levels": [{"charges": "+1/0", "rests_on": "the carrier's orbital in the distorted cell without it, which avoids self-interaction", "above_valence_band_eV": 3.21, "below_conduction_band_eV": 0.16, "kind": "electron localised at the defect"}], "formation_energy_with_fermi_level_at_valence_band_top_eV": {"+1": -3.14, "0": 0.07}, "formation_energy_with_fermi_level_in_mid_gap_eV": -1.46, "growth_for_these_energies": {"favours_the_defect": "most", "chemical_potentials_from_elements_at_0_K_eV": {"Ta": -1.66, "Ti": -2.55}, "in_equilibrium_with": ["solid Ti₂TaO₆ (structure by analogy)"]}, "unpaired_electrons": {"+1": 0, "0": 1}, "capture_of_a_carrier": {"charge_before": 0, "captures": "hole", "zero_phonon_line_eV": 3.21, "relaxation_energy_eV": 0.64, "mean_phonon_energy_meV": 83, "huang_rhys_factor": 7.7, "classical_barrier_to_nonradiative_capture_eV": 2.6, "emission_peak_if_radiative_eV": 2.58, "emission_width_at_300_K_eV": 0.56}}, "bader_charges": {"method": "Bader's partition of r²SCAN's density in our DFT code, on VASP's structures and spins, in units of e. They are usually much smaller than formal charges.", "by_the_cell's_charge": {"+1": {"guest": 3.07, "atom_that_it_replaces": 2.38, "nearest_neighbours": [{"element": "O", "count": 6, "mean_charge": -1.23, "in_the_perfect_crystal": -1.19}]}}}, "second_code": {"method": "Our DFT code repeated the stable states in r²SCAN as single points on VASP's structures and spins, with its own PAW files and its own energies of the elements. It then searched each for a lower electronic state, with the spin free and the atoms held. The structures, the band edges, any change in a larger supercell and any hydrogen-like estimate are taken from the first calculation, so those aren't checked. For a localised carrier only the closed shell at its structure was repeated, since its energy is taken from that.", "levels_above_valence_band": {"(+1/0)": {"VASP_eV": 3.21, "dft_eV": 3.23, "difference_as_percent_of_the_gap": 0.3}}, "formation_energy_from_the_elements_in_mid_gap": {"VASP_eV": -0.53, "dft_eV": -0.57, "difference_as_percent": -7.1}, "search_by_charge": {"+1": "It found no state more than 0.05 eV lower."}}}, "HSE06": {"method": {"name": "HSE06 supercell at one k-point, with the atoms relaxed from where r²SCAN left them after a search in PBEsol, and corrected for its size, with r²SCAN's changes of energy in a larger supercell of 192 atoms", "program": "Our DFT code, after the semilocal runs in VASP 6.6.1, with our own scripts for the search, the relaxations and the size correction", "known_error": "As it's run here, against 33 measured levels of 4d and 5d metals on a site (21 in Si or Ge), this method was 0.12 eV off on average, or 10% of the gap (32% at worst), and mostly too high, where guessing mid-gap is 26% off. Any that it didn't find in the gap (6) count as at its edge. That passed our mark. As it's run here, 19 levels of single donors were 0.10 eV from measured ones on average, or 32% of their mean depth. It gave no value for 1 more, which may be the harder ones. The tests of the method as it's run here weren't blind: the calculation, and our rules for which values count, were refined after results on those cases had been seen, though nothing was fitted to them. With an earlier build of VASP, no larger supercell and the atoms held, a blind test missed our pass mark on 20 donors, whose depths were 0.13 eV from measured ones on average (59% of the mean depth)."}, "values": {"host_band_gap_eV": 3.42, "stable_charges": [1, 0], "further_charges_may_be_stable": true, "transition_levels": [{"charges": "+1/0", "above_valence_band_eV": 3.17, "below_conduction_band_eV": 0.24}], "capture_of_a_carrier": {"charge_before": 0, "captures": "hole", "zero_phonon_line_eV": 3.17, "relaxation_energy_eV": 0.78, "mean_phonon_energy_meV": 83, "huang_rhys_factor": 9.4, "classical_barrier_to_nonradiative_capture_eV": 1.82, "emission_peak_if_radiative_eV": 2.39, "emission_width_at_300_K_eV": 0.63}}}, "DD-RSH-CAM": {"method": {"name": "DD-RSH-CAM supercell at one k-point, with the atoms relaxed from where r²SCAN left them after a search in PBEsol, and corrected for its size, with r²SCAN's changes of energy in a larger supercell of 192 atoms", "program": "Our DFT code, after the semilocal runs in VASP 6.6.1, with our own scripts for the search, the relaxations and the size correction", "known_error": "As it's run here, against 31 measured levels of 4d and 5d metals on a site (21 in Si or Ge), this method was 0.17 eV off on average, or 13% of the gap (32% at worst), and mostly too high, where guessing mid-gap is 25% off. Any that it didn't find in the gap (6) count as at its edge. That passed our mark. It gave no value for 2 more. As it's run here, 20 levels of single donors were 0.15 eV from measured ones on average, or 50% of their mean depth, and mostly too deep. The tests of the method as it's run here weren't blind: the calculation, and our rules for which values count, were refined after results on those cases had been seen, though nothing was fitted to them. With an earlier build of VASP, no larger supercell and the atoms held, a blind test missed our pass mark on 17 donors, whose depths were 0.19 eV from measured ones on average (79% of the mean depth)."}, "values": {"host_band_gap_eV": 4.12, "stable_charges": [1, 0], "further_charges_may_be_stable": true, "transition_levels": [{"charges": "+1/0", "above_valence_band_eV": 3.4, "below_conduction_band_eV": 0.71}], "capture_of_a_carrier": {"charge_before": 0, "captures": "hole", "zero_phonon_line_eV": 3.4, "relaxation_energy_eV": 0.95, "mean_phonon_energy_meV": 84, "huang_rhys_factor": 11.3, "classical_barrier_to_nonradiative_capture_eV": 1.59, "emission_peak_if_radiative_eV": 2.46, "emission_width_at_300_K_eV": 0.69}}}}, "agreement": "The functionals r²SCAN, HSE06 and DD-RSH-CAM agree that this defect can turn positive (a donor level), and that it is stable at a charge of +1 and 0. A level counts here however deep it is, and needn't dope the crystal. Further charges may be stable in each. The one level that can be compared is (+1/0): r²SCAN, HSE06 and DD-RSH-CAM put it 95%, 93% and 83% of the way up their gaps, and differ by 12% of the gap. These results aren't independent: the hybrids start from r²SCAN's structures and spins, or from each other's, and try no other charge, and r²SCAN takes HSE06's band edges.", "formation_energy_from_the_elements_in_mid_gap": {"about": "The guest comes from its element at 0 K, and any atom that it replaces returns to its own, so no compound limits their chemical potentials. The Fermi level is in the middle of HSE06's gap, and each method has its own lowest charge there. The elements have r²SCAN's structures and magnetic orders in each method, but for weak moments and moves worth under 0.05 eV, and any change that r²SCAN found in a larger supercell is added in each. Unless it's noted otherwise, the r²SCAN and rev-vdW-DF2 values are VASP's, shifted by our DFT code's difference from it on single points in r²SCAN. The HSE06 value comes from the same code and supercells as its levels, with no dispersion forces. The rev-vdW-DF2 value comes from single points in VASP on r²SCAN's structures and spins, at each charge within 0.5 eV of the lowest in r²SCAN. HSE06's and rev-vdW-DF2's formation energies haven't been checked against measurements. HSE06's value rests on elemental Ta and Ti, and a hybrid is poorly suited to a metal with partly filled d bands.", "r²SCAN": {"program": "VASP, shifted towards our DFT code", "charge": 1, "energy_eV": -0.57}, "HSE06": {"program": "our DFT code", "charge": 1, "energy_eV": -0.66, "by_charge_with_fermi_level_at_valence_band_top_eV": {"+1": -2.37, "0": 0.8}}, "rev-vdW-DF2": {"program": "VASP, shifted towards our DFT code", "charge": 1, "energy_eV": -0.42}, "agreement": {"on_the_sign": "they agree", "spread_eV": 0.24, "spread_as_percent_of_the_mean_size": 44}}, "explaining_quantities": {"about": "These are for the first supercell, and the charges that came out stable, except those whose energy is only an estimate. Each functional relaxes from the last one's structure, and stops once it's predicted to gain under 8 meV more (16 in r²SCAN, after its first step), so distances may be a few hundredths of an Å off its own minimum, or still the last one's. One k-point can split bonds that should be equal, by as much as 6% for a soft centre in a narrow gap, and so a splitting of that size doesn't show a real distortion. A guest's move off its site may be false too. Orbitals are Kohn–Sham ones at the supercell's one k-point, which misses the band edges, and count from that functional's own valence-band top with no correction for the cell's charge, so they aren't transition levels. The nearest atoms needn't all be bonded.", "host_band_edges_on_r²SCAN's_structure_with_the_mean_potentials_aligned": {"r²SCAN": {"valence_band_top_eV": 0.0, "conduction_band_bottom_eV": 2.19}, "HSE06": {"valence_band_top_eV": -0.63, "conduction_band_bottom_eV": 2.75}}, "r²SCAN": {"moments_and_shares": "within VASP's atomic spheres", "nearest_atoms_of_the_replaced_atom_Å": {"O": [1.95, 1.95, 1.95, 1.95, 1.98, 1.98]}, "by_charge": {"+1": {"no_atom_moved_in_this_functional": true, "nearest_atoms_Å": {"O": [1.97, 1.97, 1.98, 1.98, 1.98, 1.99]}, "guest_off_its_site_Å": 0.01, "largest_move_of_a_host_atom_Å": 0.07, "the_cell's_moment_μB": 0, "highest_filled_orbital": {"eV": -0.14, "percent_on_the_guest": 0}, "lowest_empty_orbital": {"eV": 2.42, "percent_on_the_guest": 1}}, "0": {"nearest_atoms_Å": {"O": [1.95, 1.95, 1.99, 1.99, 1.99, 1.99]}, "guest_off_its_site_Å": 0.03, "largest_move_of_a_host_atom_Å": 0.11, "percent_of_the_trapped_carrier_on_the_guest": 1}}}, "HSE06": {"moments_and_shares": "Hirshfeld's and Voronoi's, in our DFT code", "nearest_atoms_of_the_replaced_atom_Å": {"O": [1.94, 1.94, 1.94, 1.94, 1.99, 1.99]}, "by_charge": {"+1": {"nearest_atoms_Å": {"O": [1.96, 1.97, 1.97, 1.97, 1.99, 1.99]}, "guest_off_its_site_Å": 0.01, "largest_move_of_a_host_atom_Å": 0.07, "the_cell's_moment_μB": 0, "highest_filled_orbital": {"eV": -0.13, "percent_on_the_guest": 0}, "lowest_empty_orbital": {"eV": 3.64, "percent_on_the_guest": 0}}, "0": {"nearest_atoms_Å": {"O": [1.95, 1.95, 1.98, 1.98, 1.99, 2.0]}, "guest_off_its_site_Å": 0.02, "largest_move_of_a_host_atom_Å": 0.1, "the_cell's_moment_μB": 1, "moment_on_the_guest_μB": 0.0, "highest_filled_orbital": {"eV": 2.23, "percent_on_the_guest": 0}, "lowest_empty_orbital": {"eV": 3.52, "percent_on_the_guest": 0}}}}, "DD-RSH-CAM": {"moments_and_shares": "Hirshfeld's and Voronoi's, in our DFT code", "nearest_atoms_of_the_replaced_atom_Å": {"O": [1.94, 1.94, 1.94, 1.94, 1.99, 1.99]}, "by_charge": {"+1": {"nearest_atoms_Å": {"O": [1.96, 1.96, 1.97, 1.97, 1.99, 2.0]}, "guest_off_its_site_Å": 0.0, "largest_move_of_a_host_atom_Å": 0.08, "the_cell's_moment_μB": 0, "highest_filled_orbital": {"eV": -0.15, "percent_on_the_guest": 0}, "lowest_empty_orbital": {"eV": 4.32, "percent_on_the_guest": 1}}, "0": {"nearest_atoms_Å": {"O": [1.95, 1.95, 1.98, 1.98, 1.99, 2.0]}, "guest_off_its_site_Å": 0.02, "largest_move_of_a_host_atom_Å": 0.11, "the_cell's_moment_μB": 1, "moment_on_the_guest_μB": 0.0, "highest_filled_orbital": {"eV": 1.8, "percent_on_the_guest": 0}, "lowest_empty_orbital": {"eV": 4.19, "percent_on_the_guest": 1}}}}}, "structure": {"host": {"relaxed_in": "r²SCAN", "relaxed_by": "our DFT code", "cell": {"a": 4.596, "c": 2.953}, "sites": [["Ti", "2a", 0, 0, 0], ["O", "4f", 0.3046, 0.3046, 0]], "starting_structure": "a measured one from the Crystallography Open Database"}, "defect_in_r²SCAN": {"supercell_vectors_Å": [[9.193, 0.0, -2.953], [0.0, 4.596, -8.859], [4.596, 9.193, 0.0]], "the_16_nearest_atoms_from_the_guest_by_charge_Å": {"+1": [["O", -0.91, 0.9, 1.5], ["O", -0.91, 0.9, -1.5], ["O", 0.91, -0.92, 1.49], ["O", 0.91, -0.92, -1.49], ["O", 1.41, 1.4, 0.0], ["O", -1.4, -1.41, 0.0], ["Ti", 0.01, -0.01, -3.02], ["Ti", 0.01, -0.01, 3.02], ["O", -1.39, 3.18, 0.0], ["O", -3.2, 1.39, 0.0], ["O", 1.4, -3.2, 0.0], ["O", 3.21, -1.41, 0.0], ["O", 1.41, 1.39, -2.95], ["O", 1.4, 1.39, 2.95], ["O", -1.4, -1.41, 2.95], ["O", -1.39, -1.41, -2.95]], "0": [["O", 0.92, -0.92, 1.45], ["O", -0.93, 0.92, 1.45], ["O", 0.9, -0.91, -1.52], ["O", 1.41, 1.4, -0.02], ["O", -0.91, 0.91, -1.52], ["O", -1.41, -1.41, -0.03], ["Ti", 0.0, -0.01, -3.03], ["Ti", 0.0, 0.0, 3.03], ["O", 1.4, -3.19, -0.03], ["O", 3.2, -1.4, -0.03], ["O", -1.41, 3.2, -0.03], ["O", -3.21, 1.4, -0.03], ["O", 1.4, 1.4, 2.93], ["O", -1.41, -1.4, 2.93], ["O", 1.41, 1.39, -2.97], ["O", -1.4, -1.4, -2.98]]}}}, "notes": {"on all the methods": ["Charges from +1 to −1 were calculated, in a supercell of 78 atoms whose images lie 9.7 Å apart. There, at one mean-value k-point, away from Γ, VASP relaxed 15 defect structures with PBEsol, and then, with r²SCAN, the best at each charge that the defect held. A relaxation stops, often at its first step in the second functional, once it is predicted to gain under 4 meV more in the first or 8 meV in the second (16 after its first step), and that gain is counted. One that runs out of steps may have up to 50 meV left. The size correction (after Kumagai and Oba) uses a static permittivity of over 200. Of the structures in PBEsol, 4 began from random distortions, at a charge of +1. Where PBEsol left other forms near the best there, the lowest few were relaxed in r²SCAN too. That stage found no clearly lower state that is counted.", "Only the nearest neighbours are listed, so longer bonds may be left out.", "Every value leaves out spin–orbit coupling, which in r²SCAN hardly changes the host's gap. It is strong in the 5d shell of Ta, so any level or spin that involves that shell is less sure.", "The host was relaxed with its symmetry kept. On a coarser k-mesh that both codes took, VASP's gap with the supercell's PAW files differs from our DFT code's in HSE06 by −0.077 eV (−2.3%), and in DD-RSH-CAM by −0.083 eV (−2.1%). The conduction-band bottom is set by our DFT code's gap, so depths below it from VASP's cells would change by as much against VASP's own.", "DD-RSH-CAM's share of exact exchange comes from the electronic permittivity in r²SCAN, and wasn't made self-consistent. Fitted to the screening in the random-phase approximation on r²SCAN's bands, its inverse range is 1.44 Å⁻¹.", "The search can still miss a lower structure. In 91 settled defects of a random sample, twelve further random starting structures at each charge that they held lowered the least energy at some Fermi level by over 0.1 eV in 11, in r²SCAN's first supercell. The median of those falls was 0.4 eV (17% of the gap), and the largest 1.9 eV. Counting unstable charges too, 27 of 424 states fell by over 0.1 eV. This record's values include no such further random structures.", "To scale any error here, 0.1 eV is 3% of this crystal's gap in HSE06. The tests and other runs of ours that the methods' notes cite mostly used earlier builds of the programs."], "on r²SCAN": ["Aligned by the mean electrostatic potential, HSE06's valence-band top lies 0.63 eV below r²SCAN's, and its conduction-band bottom 0.56 eV above r²SCAN's, whose gap is 2.19 eV with the supercell's settings. Unless it is said below, a deep level stays put while those edges move, so its depth changes by that edge's shift.", "With r²SCAN, VASP also relaxed the states that are stable or nearly so in a larger supercell, of 192 atoms whose images lie 13.0 Å apart, and corrected them likewise. That changed their energies by +0.03 eV at +1 and −0.01 eV at 0 with the electron trapped. The results include those changes, while the structures and the relaxation that follows a capture are the first cell's. Any other charge takes the change of the nearest one that was repeated without a trapped carrier. Counting from the valence-band top, the first cell alone gave (+1/0) at 3.25 eV.", "At the level (+1/0) the electron is localised on and around one Ti (one with 6 O neighbours). Its energy is taken from the orbital that it fills, in the distorted cell with that orbital empty, since r²SCAN would spread it out, and moves with the conduction-band bottom from r²SCAN to HSE06. It isn't known whether the defect can turn negative, since no starting structure put a second electron into the first one's distortion.", "At a charge of +1, it has 6 O at 1.98 Å, where Ti had 6 O at 1.95 to 1.98 Å. At a charge of 0 the defect has the localised electron. 46% of its orbital is on one Ti, with 29% on another Ti nearby. The first Ti's 6 bonds to O, of 1.93 to 1.99 Å, change by between −0.01 and +0.10 Å.", "At a charge of 0 the defect can capture a hole from the valence-band top, which frees 3.21 eV. The atoms then move, by 1.1 amu^½ Å in mass-weighted distance, and give 0.64 eV to phonons, so the emission peaks at 2.58 eV. Of that relaxation, 0.26 eV is the correction for the cell's size, mostly for the ions' polarisation beyond it. The motion and its forces are only those within the cell. By the forces that set off that motion, the phonons' mean energy is 83 meV, and so the Huang–Rhys factor is 7.7. That makes the band 0.54 eV wide at half its height in the cold, and 0.56 eV at 300 K. The two states' parabolas cross 2.6 eV up, which is the classical barrier to capture without light. Any error in HSE06's gap passes into these energies. Stiff modes rule the phonons' mean energy, so the Huang–Rhys factor is a lower bound. This isn't the light of a transition within Ta's own d or f shells, which wasn't calculated. In our tests of an earlier version of this method in GaN, emission peaks were 0.15 to 0.9 eV too low, or 4 to 26% of its gap.", "Where Ta has a partly filled d or f shell, its levels are less sure, since r²SCAN misplaces such a shell. At a charge of −1 the extra electrons spread widely from each of the search's usual starting structures that settled in PBEsol, whose conduction band lies too low. So four distorted starting structures were relaxed again at a k-point where that band lies 0.09 eV higher. None gave a settled structure with those electrons localised in the gap. A DX centre isn't ruled out.", "O₂ is taken as no richer than at 1000 K and 1 bar, and all else is at 0 K. With the Fermi level less than 3.14 eV above the valence-band top its energy is below zero, so it would form until it had pushed the Fermi level back.", "In such a compound of Ti, HSE06's gap may be too wide as well as too narrow, and the levels' depths err with it. The edges' error also passes into the formation energies of charged states, and of those with a shallow or localised carrier.", "The chemical potentials rest on energies at 0 K in r²SCAN, by our DFT code, of the elements, the host and any competing phases, each relaxed within its symmetry and searched for lower magnetic states in small cells. Those phases were picked from lists of known and predicted crystals by earlier calculations and learned potentials' estimates, so one may have been missed. Unmeasured cells that seem to be only the host with a little of the guest weren't counted.", "The formation energy depends only on the difference between the two chemical potentials, and other pairs may give the same.", "The potentials depend on a compound of which our lists have no measured structure. If it isn't really so stable, the defect would usually cost less."], "on HSE06": ["Our DFT code then relaxed the perfect cell and two of the defect's structures in HSE06, on the same lattice. The perfect cell's atoms moved by up to 0.02 Å, which gained 0.06 eV, and the defect's structures were given the same moves beforehand. The valence-band top and the gap of 3.42 eV are HSE06's by our DFT code for the crystal's own cell, whose atoms were relaxed likewise, but on a k-mesh and with its symmetry kept. That widened the gap by 0.04 eV.", "At each structure's end our DFT code searched for a lower electronic state, with the net spin free. The atoms were held in that search, so it can miss a state that is lower only once they have moved. For the states that count it found none more than 0.03 eV lower.", "With r²SCAN, VASP also relaxed the states that are stable or nearly so in a larger supercell, of 192 atoms whose images lie 13.0 Å apart, and corrected them likewise. That changed their energies by +0.03 eV at +1 and −0.01 eV at 0. HSE06 wasn't run in that cell, and its energies at those charges are given the same changes. Any other charge takes the change of the nearest one that was repeated without a trapped carrier. Where its own electron is spread and not trapped, that state takes the change of the one without it.", "As the Fermi level rises through the gap, the defect's charge goes from +1 to 0. (+1/0) lies 3.17 eV above the valence-band top and 0.24 eV below the conduction-band bottom. No negative state was found to be stable in the gap (but no starting structure put a second electron into the first one's distortion).", "Counting from the valence-band top, the study from r²SCAN's energies, in HSE06's gap of 3.38 eV on r²SCAN's structure, has (+1/0) at 3.21 eV. That study's energy at a charge of 0 isn't plain r²SCAN's, whose self-interaction tends to spread a carrier. The trapped electron's energy is taken from its orbital, as calculated in the same structure without that carrier.", "At a charge of +1, it has 6 O at 1.96 to 1.99 Å, where Ti had 6 O at 1.94 to 1.99 Å. At a charge of 0, with one unpaired electron and 71% of the atoms' spin on one Ti, it has 6 O at 1.95 to 2.00 Å, where Ti had 6 O at 1.94 to 1.99 Å.", "The defect's own relaxation in HSE06 gained 0.01 eV at +1 and 0.09 eV at 0.", "At a charge of 0 the defect can capture a hole from the valence-band top, which frees 3.17 eV. The atoms then move, by 1.1 amu^½ Å in mass-weighted distance, and give 0.78 eV to phonons, so the emission peaks at 2.39 eV. Of that relaxation, 0.19 eV is the correction for the cell's size, mostly for the ions' polarisation beyond it. The motion and its forces are only those within the cell. By the forces that set off that motion, the phonons' mean energy is 83 meV, and so the Huang–Rhys factor is 9.4. That makes the band 0.60 eV wide at half its height in the cold, and 0.63 eV at 300 K. The two states' parabolas cross 1.8 eV up, which is the classical barrier to capture without light. Any error in HSE06's gap passes into these energies. Stiff modes rule the phonons' mean energy, so the Huang–Rhys factor is a lower bound. This isn't the light of a transition within Ta's own d or f shells, which wasn't calculated. This hybrid's light, as it's calculated here, wasn't checked against measurement.", "Where Ta has a partly filled d or f shell, its levels are less sure, since its starting structures and spins come from semilocal functionals, and a hybrid too can misplace such a shell. At a charge of −1 the extra electrons spread widely from each of the search's usual starting structures that settled in PBEsol, whose conduction band lies too low. So four distorted starting structures were relaxed again at a k-point where that band lies 0.09 eV higher. None gave a settled structure with those electrons localised in the gap. A DX centre isn't ruled out.", "In such a compound of Ti, HSE06's gap may be too wide as well as too narrow, and the levels' depths err with it."], "on DD-RSH-CAM": ["Our DFT code then relaxed the perfect cell and two of the defect's structures in DD-RSH-CAM, on the same lattice. The perfect cell's atoms moved by up to 0.02 Å, which gained 0.12 eV, and the defect's structures were given the same moves beforehand. The valence-band top and the gap of 4.12 eV are DD-RSH-CAM's by our DFT code for the crystal's own cell, whose atoms were relaxed likewise, but on a k-mesh and with its symmetry kept. That widened the gap by 0.07 eV. DD-RSH-CAM's share of exact exchange falls from 100% at short range to 14% at long range, which is the inverse of the crystal's electronic permittivity, and is half way between at 0.3 Å. Where a band edge is made of d levels whose shell isn't full, DD-RSH-CAM's gap can be far too wide: by 1 to 3 eV in the monoxides from MnO to NiO (Liu et al., 2020, J. Phys.: Condens. Matter 32, 015502). In our tests it is 0.7 eV too wide in TiO₂, whose shell is empty, and in LiCoO₂, whose cobalt has no moment, it is 6.5 eV where HSE06 gives 4.2.", "At each structure's end our DFT code searched for a lower electronic state, with the net spin free. The atoms were held in that search, so it can miss a state that is lower only once they have moved. For the states that count it found none more than 0.03 eV lower.", "With r²SCAN, VASP also relaxed the states that are stable or nearly so in a larger supercell, of 192 atoms whose images lie 13.0 Å apart, and corrected them likewise. That changed their energies by +0.03 eV at +1 and −0.01 eV at 0. DD-RSH-CAM wasn't run in that cell, and its energies at those charges are given the same changes. Any other charge takes the change of the nearest one that was repeated without a trapped carrier. Where its own electron is spread and not trapped, that state takes the change of the one without it.", "As the Fermi level rises through the gap, the defect's charge goes from +1 to 0. (+1/0) lies 3.40 eV above the valence-band top and 0.71 eV below the conduction-band bottom. No negative state was found to be stable in the gap (but no starting structure put a second electron into the first one's distortion).", "Counting from the valence-band top, the study from r²SCAN's energies, in HSE06's gap of 3.4 eV, has (+1/0) at 3.21 eV. That puts (+1/0) 0.16 eV below HSE06's conduction-band bottom. That study's energy at a charge of 0 isn't plain r²SCAN's, whose self-interaction tends to spread a carrier. The trapped electron's energy is taken from its orbital, as calculated in the same structure without that carrier.", "At a charge of +1, it has 6 O at 1.96 to 2.00 Å, where Ti had 6 O at 1.94 to 2.00 Å. At a charge of 0, with one unpaired electron and 80% of the atoms' spin on one Ti, it has 6 O at 1.95 to 2.00 Å, where Ti had 6 O at 1.94 to 2.00 Å.", "The defect's own relaxation in DD-RSH-CAM gained 0.01 eV at +1 and 0.23 eV at 0.", "At a charge of 0 the defect can capture a hole from the valence-band top, which frees 3.40 eV. The atoms then move, by 1.2 amu^½ Å in mass-weighted distance, and give 0.95 eV to phonons, so the emission peaks at 2.46 eV. Of that relaxation, 0.16 eV is the correction for the cell's size, mostly for the ions' polarisation beyond it. The motion and its forces are only those within the cell. By the forces that set off that motion, the phonons' mean energy is 84 meV, and so the Huang–Rhys factor is 11. That makes the band 0.66 eV wide at half its height in the cold, and 0.69 eV at 300 K. The two states' parabolas cross 1.6 eV up, which is the classical barrier to capture without light. Any error in DD-RSH-CAM's gap passes into these energies. Stiff modes rule the phonons' mean energy, so the Huang–Rhys factor is a lower bound. This isn't the light of a transition within Ta's own d or f shells, which wasn't calculated. This hybrid's light, as it's calculated here, wasn't checked against measurement.", "Where Ta has a partly filled d or f shell, its levels are less sure, since its starting structures and spins come from semilocal functionals, and a hybrid too can misplace such a shell. At a charge of −1 the extra electrons spread widely from each of the search's usual starting structures that settled in PBEsol, whose conduction band lies too low. So four distorted starting structures were relaxed again at a k-point where that band lies 0.09 eV higher. None gave a settled structure with those electrons localised in the gap. A DX centre isn't ruled out."]}, "run_times": ["HSE06 single point, with a search for lower states, in our DFT code (78 atoms): 280 s on 8 vCPUs (AMD EPYC).", "HSE06 relaxation, with a search for lower states, in our DFT code (78 atoms): 139 s on 8 vCPUs (AMD EPYC).", "HSE06 band edges of the host in our DFT code (6 atoms): 11 s on 16 vCPUs (AMD EPYC).", "HSE06 relaxation of the host's own cell in our DFT code (6 atoms): 34 s on 8 vCPUs (Intel Xeon).", "HSE06 band edges of the host in our DFT code (6 atoms): 11 s on 8 vCPUs (AMD EPYC).", "HSE06 relaxation, with a search for lower states, in our DFT code, 2 runs (78 atoms): 18 to 32 s each on one H200.", "DD-RSH-CAM single point, with a search for lower states, in our DFT code (78 atoms): 417 s on 8 vCPUs (AMD EPYC).", "DD-RSH-CAM relaxation, with a search for lower states, in our DFT code (78 atoms): 310 s on 8 vCPUs (AMD EPYC).", "DD-RSH-CAM band edges of the host in our DFT code (6 atoms): 13 s on 16 vCPUs (AMD EPYC).", "DD-RSH-CAM relaxation of the host's own cell in our DFT code (6 atoms): 21 s on 8 vCPUs (AMD EPYC).", "DD-RSH-CAM band edges of the host in our DFT code (6 atoms): 43 s on 8 vCPUs (Intel Xeon).", "DD-RSH-CAM relaxation, with a search for lower states, in our DFT code, 2 runs (78 atoms): 29 to 57 s each on one H200.", "HSE06 single point, with a search for lower states, in our DFT code (78 atoms): 10 s on one H200.", "DD-RSH-CAM single point, with a search for lower states, in our DFT code (78 atoms): 20 s on one H200.", "HSE06 single point of a reference in our DFT code, 2 runs (1 to 2 atoms): 27 to 37 s each on 8 vCPUs (AMD EPYC).", "r²SCAN single point, with a search for lower states, in our DFT code, 3 runs (78 atoms): 48 to 86 s each on 8 vCPUs (AMD EPYC, Intel Xeon).", "r²SCAN single point of a reference in our DFT code, 2 runs (1 to 2 atoms): 4 to 6 s each on 8 vCPUs (AMD EPYC)."]}